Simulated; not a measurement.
{"formula": "CrV3O10", "space_group": "P-4m2", "property": "magnetic ground state among collinear orders", "method": {"name": "r²SCAN+U+rVV10 (U = 1 eV on Cr and 1 eV on V)", "program": "dft", "known_error": "On oxides and halides with a U in our tests, it told rightly whether a magnet has a net moment or is an antiferromagnet in 158 of 184, missed measured ordered moments by 0.3 μB on average, and gave an order to 10 of 11 that really have none. Its competing phases and elements may have used any of our builds. Put on one zero, their energies agreed within 0.13 meV per atom in nine of ten, but about one magnetic run in fifty ended in another state."}, "notes": ["The moments are spins alone, and a site's is that within a sphere whose radius is about 0.4 of its atom's shortest bond.", "A label such as V1 counts that element's sites, in the structure's order.", "The polarisation is averaged over about 0.1 eV."], "caution": "Some of these results are doubtful; see the notes after them.", "values": {"magnetic_order": "ferromagnetic", "kind_of_order_is_decided_in_this_method": true, "net_moment_μB_per_formula_unit": 1.0, "magnetisation_T": 0.068, "site_moments_μB": {"Cr": 0.61, "V1": 0.08, "V2": 0.16, "O1": -0.03, "O2": -0.05}, "spin_polarisation_at_fermi_level_percent": 100, "whole_band_gap_of_the_insulating_spin_eV": 1.86, "list_of_orders": [{"order": "parallel spins", "energy_meV_per_magnetic_atom": 0}, {"order": "spins opposed in all of the Cr–Cr pairs at 4.08 Å and none at 6.48 Å", "energy_meV_per_magnetic_atom": 8.7}, {"order": "spins opposed in all of the Cr–Cr pairs at 4.08 Å and all at 6.48 Å", "energy_meV_per_magnetic_atom": 63}, {"order": "spins opposed in none of the Cr–Cr pairs at 4.08 Å and all at 6.48 Å", "energy_meV_per_magnetic_atom": 72}]}, "structure": {"cell": {"a": 6.481, "c": 4.084}, "sites": [["Cr", "1a", 0, 0, 0], ["V", "1b", 0.5, 0.5, 0], ["V", "2g", 0, 0.5, 0.1415], ["O", "2g", 0, 0.5, 0.7526], ["O", "4j", 0.2114, 0, 0.7663], ["O", "4k", 0.2821, 0.5, 0.2365]], "relaxed_in": "r²SCAN+U+rVV10 (U = 1 eV on Cr and 1 eV on V)", "starting_structure": "a calculated one from the Alexandria database"}, "ground_state": {"method": "r²SCAN+U+rVV10", "program": "dft", "energy_above_hull_meV_per_atom": 84}, "notes_on_the_results": {"notes": ["By their coarse meshes of k-points, the list's energies can be several meV off.", "Another structure of this formula, one from the Materials Project in space group I-42m, lies 13 meV per atom below the crystal.", "No state is clearly lower than this one, of those found from 27 collinear starts. The list's distances and energies, per Cr, are from rougher runs with fewer k-points, on the structure relaxed from parallel spins. The list leaves out the state without moments, which lies at +151.", "The Cr ions lie on a symmetry axis and, by a rough count from the net moment, may have their d level partly filled. Uniform strains that split it led to no clearly lower state, but no run started from a Jahn–Teller distortion that alternates from ion to ion. So r²SCAN+U+rVV10 could have missed a gap that needs such a distortion, or an order of the orbitals or charges.", "The electrons with a U may settle in several states, and this is the lowest that a search found in this cell.", "The ground state's Fermi level lies about 0.6 eV above a gap of about 0.7 eV, with 1 electron between them for every 14 atoms. It is a half-metal, with its gap in the minority spin.", "The crystal comes out as a metal with its U, which suits insulators: a U favours moments, and an order of charges or orbitals that would open a gap can be missed."]}}